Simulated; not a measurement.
{"formula": "Ca3Ag4Zn4", "space_group": "C2/m", "property": "electric field gradients and quadrupole couplings", "method": {"name": "r²SCAN", "program": "dft", "known_error": "In our tests on 74 crystals, 83 quadrupole couplings of various elements lay typically 10% from the measured ones, and within 25% four times in five, though small ones can be far off."}, "notes": ["The gradients are for atoms at rest. Vzz is the tensor's principal value of largest size. A coupling is the size of eQVzz/h, for the isotope's tabulated quadrupole moment Q (Stone, IAEA, INDC(NDS)-0833, 2021). A site's number counts its element's sites in the structure's order.", "The remaining notes are on the crystal's structure and ground state.", "The crystal's structure is within 0.1 Å of space group Immm."], "caution": "Some of these results are doubtful; see the notes after them.", "structure": {"cell": {"a": 27.824, "b": 3.897, "c": 4.437, "beta": 98.93}, "sites": [["Ca", "2a", 0, 0, 0], ["Ca", "4i", 0.1466, 0, 0.6427], ["Ag", "4i", 0.309, 0, 0.8145], ["Ag", "4i", 0.4498, 0, 0.4518], ["Zn", "4i", 0.2547, 0, 0.2605], ["Zn", "4i", 0.4029, 0, 0.9063]], "relaxed_in": "r²SCAN", "starting_structure": "a calculated one from the Alexandria database"}, "values": {"sites": {"Ca1": {"Vzz_1e21_V_per_m2": -1.18, "asymmetry": 0.04, "isotope": "43Ca", "quadrupole_coupling_size_MHz": 1.16, "highest_NQR_line_MHz": 0.249}, "Ca2": {"Vzz_1e21_V_per_m2": 1.19, "asymmetry": 0.77, "isotope": "43Ca", "quadrupole_coupling_size_MHz": 1.17, "highest_NQR_line_MHz": 0.236}, "Ag1": {"Vzz_1e21_V_per_m2": 4.45, "asymmetry": 0.9}, "Ag2": {"Vzz_1e21_V_per_m2": 8.41, "asymmetry": 0.03}, "Zn1": {"Vzz_1e21_V_per_m2": 1.49, "asymmetry": 0.09, "Vzz_axis": "along b", "isotope": "67Zn", "quadrupole_coupling_size_MHz": 4.4, "highest_NQR_line_MHz": 1.32}, "Zn2": {"Vzz_1e21_V_per_m2": 6.74, "asymmetry": 0.33, "Vzz_axis": "along b", "isotope": "67Zn", "quadrupole_coupling_size_MHz": 19.9, "highest_NQR_line_MHz": 5.84}}}, "ground_state": {"method": "r²SCAN", "program": "dft", "energy_above_hull_meV_per_atom": 47, "magnetic_order": "none"}, "notes_on_the_results": {"notes": ["At Ca1, Ca2, Ag1 and Ag2, a coarser mesh of k-points may change the gradient by up to a quarter, or by 0.04 × 10²¹ V/m² where it is small.", "Where the asymmetry is near 1, Vzz's sign and axis say little."]}, "run_times": {"this_property": ["r²SCAN single point with electric field gradients, 2 runs (11 atoms): 20 s (392 k-points) and 25 s (784 k-points) on 16 vCPUs (AMD EPYC)."]}}